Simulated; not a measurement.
{"formula": "Hf3Ni2Ru", "space_group": "P4/mmm", "property": "orbital make-up of the electronic states", "method": {"name": "r²SCAN, with Löwdin's projections of the states", "program": "our DFT code", "known_error": "In our tests on 61 crystals, our DFT code and VASP agreed within 0.05 eV on a centre and 1 point on a share nine times in ten, but another choice of orbitals often changes a share by 10 to 60% of itself, and typically moves a centre by 0.1 eV, or by 0.3 for an early metal's d and 0.7 for a metal's p."}, "notes": ["Our DFT code projects the states on free atoms' orbitals, made orthogonal by Löwdin's method, and our own script averages over energy, so counts and shares are approximate.", "A shell's centre is the mean energy of the middle 80% of its filled states, over all its element's atoms, and its marks are the means around their 10% and 90% points. Its count includes its share of the bonds, so a formally empty shell has one too.", "Energies are from the Fermi level, and states are counted down to −12 eV, or −17 for Hf 5d. A shell may have gaps between its marks, so its centre is a mean and needn't be a level. Weight in a distant band can pull a mark far out, and the centre too.", "Densities of states are of both spins, and are converged to about 5%, except beside narrow peaks and in dips. Those at the Fermi level are averaged over about 0.1 eV, so beside a steep edge they take in its tail.", "The rest of the states lies in shells that aren't named, such as most elements' outer s, or in no orbital, as between the atoms. Most metals' empty p shells aren't projected on, so their neighbours' counts and shares take in part of that weight.", "These states are calculated without spin–orbit coupling, which would split Hf 5d."], "values": {"filled_shells": {"Hf 5d": {"electrons_per_atom": 3.0, "centre_eV": -2.86, "lower_mark_eV": -4.7, "upper_mark_eV": -0.5}, "Ni 3d": {"electrons_per_atom": 8.8, "centre_eV": -2.33, "lower_mark_eV": -3.4, "upper_mark_eV": -1.1}, "Ru 4d": {"electrons_per_atom": 7.4, "centre_eV": -2.95, "lower_mark_eV": -4.5, "upper_mark_eV": -1.6}}, "states_at_the_fermi_level_per_eV_per_atom": 0.64, "mean_states_per_eV_per_atom_in_ranges_from_the_fermi_level": {"−1.5 to 0 eV": 0.61, "−0.3 to 0 eV": 0.71, "0 to 0.3 eV": 0.64, "0 to 1.5 eV": 0.82}, "shares_at_the_fermi_level_percent": {"Hf 5d": 49, "Ni 3d": 26, "Ru 4d": 8, "the rest": 17}, "states_at_the_fermi_level_per_eV_per_atom_of_its_element": {"Hf 5d": 0.63, "Ni 3d": 0.5, "Ru 4d": 0.29}}, "structure": {"cell": {"a": 3.171, "c": 9.659}, "sites": [["Hf", "1a", 0, 0, 0], ["Hf", "2g", 0, 0, 0.3297], ["Ni", "2h", 0.5, 0.5, 0.1706], ["Ru", "1d", 0.5, 0.5, 0.5]], "relaxed_in": "r²SCAN", "starting_structure": "a calculated one from the Alexandria database"}, "ground_state": {"method": "r²SCAN", "program": "our DFT code", "energy_above_hull_meV_per_atom": 90, "magnetic_order": "none"}, "notes_on_the_results": {"notes": ["Within 1.5 eV of the Fermi level the density of states, per eV and atom and averaged over about 0.1 eV, is highest (1.12) at +0.60 eV. Within 1.5 eV of the Fermi level it is lowest (0.44) at −1.15 eV."]}, "run_times": {"this_property": ["Our DFT code, r²SCAN single point with density of states (6 atoms, 484 k-points, 3,087-point k-mesh for the density of states): 43 s on 4 vCPUs (AMD EPYC)."]}}